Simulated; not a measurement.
{"formula": "YFeGe2O7", "space_group": "C2/m", "property": "Bader charges", "method": {"name": "r²SCAN+U (U = 2.5 eV on Fe), with Bader's analysis of the density", "program": "our DFT code", "known_error": "In our tests on over 100 crystals, our DFT code's and VASP's mean charges of an element differed by 0.01 e in the median, and by about 0.3 e at most, in perchlorates, where our DFT code's match a calculation with all the electrons."}, "notes": ["A Bader charge is not an oxidation state: in a salt it's usually smaller, and in an alloy it also counts how the atoms share the space.", "Our own script averages the atoms' charges, and gives any maximum of the density on a bond between two like atoms of a non-metal or metalloid to those atoms.", "The remaining notes are on the crystal's structure and ground state.", "In our tests on oxides, the gap in r²SCAN with a U missed measured ones by 0.5 eV on average, and was about as often too wide as too narrow.", "r²SCAN+U can choose the wrong magnetic order, or give one to a crystal that really has none."], "structure": {"cell": {"a": 10.761, "b": 8.515, "c": 6.712, "beta": 117.64}, "sites": [["Y", "4g", 0, 0.2112, 0], ["Fe", "4h", 0, 0.3029, 0.5], ["Ge", "4i", 0.2211, 0, 0.516], ["Ge", "4i", 0.3006, 0, 0.0707], ["O", "4i", 0.1303, 0, 0.0297], ["O", "4i", 0.3167, 0, 0.8142], ["O", "4i", 0.3682, 0, 0.4648], ["O", "8j", 0.1122, 0.3217, 0.8297], ["O", "8j", 0.1125, 0.1649, 0.4036]], "relaxed_in": "r²SCAN+U (U = 2.5 eV on Fe)", "starting_structure": "a measured one from the Crystallography Open Database"}, "values": {"mean_charges_e": {"Y": 2.31, "Fe": 1.98, "Ge": 2.5, "O": -1.33}, "mean_basin_volumes_Å3": {"Y": 12.9, "Fe": 8.0, "Ge": 7.5, "O": 14.3}}, "ground_state": {"method": "r²SCAN+U", "program": "our DFT code", "energy_above_hull_meV_per_atom": 24, "magnetic_order": "antiferromagnetic"}, "notes_on_the_results": {"notes": ["The remaining notes are on the crystal's structure and ground state.", "The crystal's relaxation began in space group P2_1/m with 44 atoms in the primitive cell, and ended within 0.03 Å of the higher symmetry of space group C2/m."]}, "run_times": {"this_property": ["Our DFT code, r²SCAN+U single point with Bader charges (88 atoms, 36 k-points, spin-polarised): 3.3 min on 16 vCPUs (AMD EPYC)."]}}